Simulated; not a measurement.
{"formula": "Mg3AsP", "space_group": "P2_1/m", "property": "effective masses", "method": {"name": "r²SCAN+rVV10 without spin–orbit coupling or phonons, as the bare bands' conductivity masses, averaged over each edge's carriers at 300 K", "program": "The DFT code and BoltzTraP2 26.3.1", "known_error": "In our tests against HSE06 with spin–orbit coupling, r²SCAN's mean masses were 8% off for the electrons of 12 semiconductors and 13% off for the holes of nine, which were mostly too light."}, "notes": ["A carrier's mass is the harmonic mean over directions.", "The distance to the next band is the least at one k-point, among the states within 0.1 eV of the edge.", "Coordinates of k are in the reciprocal axes of the conventional cell.", "The remaining notes are on the crystal's structure and ground state.", "The gap in r²SCAN+rVV10 is typically 20 to 30% too narrow, by our tests."], "values": {"electron_mass_mₑ": 0.42, "electron_masses_by_direction_mₑ": {"along b": 0.18, "normal to the bc plane": 0.91, "along c": 2.0}, "electron_density_of_states_mass_mₑ": 0.81, "effective_density_of_conduction_states_at_300_K_per_cm3": 1.8e+19, "conduction_bottom_at": "Γ", "distance_to_the_next_conduction_band_eV": 0.17, "hole_mass_mₑ": 1.0, "hole_masses_by_direction_mₑ": {"along b": 0.41, "at 2° from [101]": 3.0, "at 21° from [10−1]": 4.9}, "hole_density_of_states_mass_mₑ": 1.8, "effective_density_of_valence_states_at_300_K_per_cm3": 6e+19, "valence_top_at": "zone-boundary point k = (0, 0, 0.5)", "distance_to_the_next_valence_band_eV": 0.21}, "structure": {"cell": {"a": 6.313, "b": 4.319, "c": 8.962, "beta": 93.84}, "sites": [["Mg", "2e", 0.0168, 0.25, 0.127], ["Mg", "2e", 0.5257, 0.25, 0.1559], ["Mg", "2e", 0.974, 0.25, 0.6229], ["As", "2e", 0.7332, 0.25, 0.8881], ["P", "2e", 0.8164, 0.25, 0.3544]], "relaxed_in": "r²SCAN+rVV10", "starting_structure": "a calculated one from the Alexandria database"}, "ground_state": {"method": "r²SCAN+rVV10", "program": "dft", "energy_above_hull_meV_per_atom": 100, "magnetic_order": "none"}, "run_times": {"this_property": ["r²SCAN+rVV10 single point with band energies, 6 runs (10 atoms, 36 k-points): from 6 s (bands at 64 k-points) to 13 s (bands at 320 k-points) on 16 vCPUs (AMD EPYC), summing to 55 s.", "r²SCAN+rVV10 single point with band energies (10 atoms, 36 k-points, bands at 1 k-point): 8 s on 4 vCPUs (AMD EPYC).", "BoltzTraP2, band interpolation and Boltzmann transport (10 atoms, 5 bands, 669 irreducible k-points): 34 s on 4 vCPUs (AMD EPYC).", "Together these used 17 vCPU-minutes."]}}